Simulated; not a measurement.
{"formula": "HfCrGa5", "space_group": "P4/mmm", "property": "Bader charges", "method": {"name": "r²SCAN, with Bader's analysis of the density", "program": "our DFT code", "known_error": "In our tests on over 100 crystals, our DFT code's and VASP's mean charges of an element differed by 0.01 e in the median, and by about 0.3 e at most, in perchlorates, where our DFT code's match a calculation with all the electrons."}, "notes": ["Sites are numbered by element in the order of the structure's list, and are given only where an element's atoms differ by 0.05 e or more.", "A Bader charge is not an oxidation state: in a salt it's usually smaller, and in an alloy it also counts how the atoms share the space.", "Our own script averages the atoms' charges, and gives any maximum of the density on a bond between two like atoms of a non-metal or metalloid to those atoms.", "Electrons between the atoms, as in an electride, count as an atom's unless the density has a maximum there.", "The values leave out spin–orbit coupling.", "The remaining notes are on the crystal's structure and ground state.", "r²SCAN puts the magnetic metals Cr, Fe and Co too low in energy beside many of their compounds, so one that has been made can seem unstable, most of all where that element is among its competing phases.", "r²SCAN can give a metal moments that are too large, or that the real one lacks, and can choose the wrong order."], "caution": "The crystal's structure or ground state is in some doubt; see the notes after the results.", "values": {"mean_charges_e": {"Hf": 1.35, "Cr": 0.46, "Ga": -0.36}, "charges_of_unlike_sites_e": {"Ga1": -0.54, "Ga2": -0.32}, "mean_basin_volumes_Å3": {"Hf": 14.8, "Cr": 12.4, "Ga": 18.0}}, "structure": {"cell": {"a": 4.051, "c": 7.127}, "sites": [["Hf", "1a", 0, 0, 0], ["Cr", "1b", 0, 0, 0.5], ["Ga", "1c", 0.5, 0.5, 0], ["Ga", "4i", 0, 0.5, 0.2894]], "relaxed_in": "r²SCAN", "starting_structure": "a guess, made by putting other elements into a known structure and scaling its cell"}, "ground_state": {"method": "r²SCAN", "program": "our DFT code", "energy_above_hull_meV_per_atom": 57, "magnetic_order": "antiferromagnetic"}, "notes_on_the_results": {"notes": ["The remaining notes are on the crystal's structure and ground state.", "Against the structure on which the magnetic orders were first compared, the lowest one's relaxation strains the crystal by up to 2.4%."]}, "run_times": {"this_property": ["Our DFT code, r²SCAN single point with Bader charges (14 atoms, 392 k-points, spin-polarised): 27 s on 16 vCPUs (AMD EPYC)."]}}